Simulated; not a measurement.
{"formula": "Sr2Eu2SbAsO", "space_group": "I4mm", "property": "Mössbauer parameters", "of": {"nucleus": "151Eu"}, "method": {"name": "r²SCAN+rVV10", "program": "dft", "known_error": "In our tests its isomer shifts missed 26 measured ones by 1.3 mm/s on average, of a range of 14."}, "notes": ["The parameters are for atoms at rest. Velocities are for the γ ray of 21.54 keV. The coupling is eQVzz, for the ground level's tabulated quadrupole moment Q of +903 mb (Stone, IAEA, INDC(NDS)-0833, 2021).", "The isomer shift is against EuF₃, from the density at the nucleus by a straight line that is fitted to the measured shifts of 26 sites. It spreads the shifts of Eu(II) about half as widely again as they are measured. For Eu(III) it has held only in oxides and a fluoride. Beside Cl and Br, r²SCAN left that ion partly divalent, and its shift 4 mm/s too low. We haven't compared this nucleus's calculated couplings with measured ones.", "Spin–orbit coupling is left out, which can move the gradients at and beside Eu and Sb. In our tests it moved some heavy elements' by next to nothing, and Bi's in Bi₂Se₃ by over half.", "The gradients are those of the magnetic state, whose order, uneven filling of the orbitals or slight distortion can give a site a gradient or an asymmetry that the structure's symmetry forbids.", "In a metal, Eu that is really trivalent or of intermediate valence can come out too nearly divalent, with a shift that is several mm/s too low.", "The remaining notes are on the crystal's structure and ground state.", "r²SCAN can make the volume of a compound of divalent Eu 5% too small."], "caution": "The crystal's structure or ground state is in some doubt; see the notes after the results.", "structure": {"cell": {"a": 4.802, "c": 16.86}, "sites": [["Sr", "2a", 0, 0, 0], ["Sr", "2a", 0, 0, 0.3472], ["Eu", "4b", 0, 0.5, 0.1618], ["Sb", "2a", 0, 0, 0.8022], ["As", "2a", 0, 0, 0.535], ["O", "2a", 0, 0, 0.1507]], "relaxed_in": "r²SCAN+rVV10", "starting_structure": "a calculated one from the Open Quantum Materials Database"}, "values": {"sites": {"Eu": {"isomer_shift_mm_per_s": -8.9, "quadrupole_coupling_mm_per_s": -31.96, "Vzz_1e21_V_per_m2": -25.4, "asymmetry": 0.16, "Vzz_axis": "at right angles to c (towards a neighbouring O)"}}}, "ground_state": {"method": "r²SCAN+rVV10", "program": "dft", "energy_above_hull_meV_per_atom": 3, "magnetic_order": "ferromagnetic", "kind_of_order_is_decided_in_this_method": false}, "notes_on_the_results": {"notes": ["No hyperfine field is given, since in our tests at Eu and Gd its contact part was 3 to 8 times the whole measured field.", "The remaining notes are on the crystal's structure and ground state.", "The magnetic order is undecided, since the lowest states are too close to rank with confidence.", "r²SCAN puts europium's filled 4f states too high, which often closes a gap, and then makes its magnetic order unreliable. In that functional the crystal's electrons nearly fill whole bands, so the real one may well be a semiconductor.", "Spin–orbit coupling takes the ground state's density of states at the Fermi level from 0.07 to 0.47 per eV per atom.", "r²SCAN+rVV10 can choose the wrong magnetic order in a metal."]}, "run_times": {"this_property": ["r²SCAN+rVV10 single point with electric field gradients, 2 runs (7 atoms, spin-polarised): 39 s (1,125 k-points) and 50 s (2,304 k-points) on 16 vCPUs (AMD EPYC)."]}}